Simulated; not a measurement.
{"formula": "YV2Co10", "space_group": "Immm", "property": "magnetocrystalline anisotropy and orbital moments", "method": {"name": "r²SCAN with spin–orbit coupling, in the projected form, by second variation, summed by tetrahedra, without the spins' canting", "program": "dft", "known_error": "On 20 ferromagnetic metals in our tests, given their measured structures and orders, it had the measured easy direction for 16 and the anisotropy constant within a factor of two for 10, but another order can reverse its sign. r²SCAN has no unique form for spins that can tilt. On 60 random magnets with small cells, in the DFT code but with smearing, older PAW data and coarser k-meshes, the spin–orbit part in its multicollinear form, which we trust less, differed from the projected form's by a median of 21%, and had the other sign for 6."}, "notes": ["The anisotropy field is 2K/M, the magnetic hardness is √(K/μ₀M²), and the bound on the energy product is for a coercivity as large as that field.", "The anisotropy is for 0 K, and includes the dipolar energy. We haven't tested the orbital moments against measurements.", "An element's sites are numbered as they come in the structure.", "The remaining notes are on the crystal's structure and ground state.", "r²SCAN puts the magnetic metals Cr, Fe and Co too low in energy beside many of their compounds, so one that has been made can seem unstable, most of all where that element is among its competing phases.", "r²SCAN can give a metal moments that are too large, or that the real one lacks, and can choose the wrong order."], "values": {"anisotropy_constant_MJ_per_m3": 0.9, "anisotropy_energy_meV_per_magnetic_atom": 0.09, "easy_axis": "c", "hard_axis": "a", "direction_is_clear_of_the_k_point_error": true, "anisotropy_field_T": 2.1, "magnetic_hardness_parameter": 0.98, "bound_on_the_energy_product_kJ_per_m3": 235, "spin_magnetisation_T": 1.09, "orbital_moments_μB": {"spins along c": {"Y": -0.025, "V": -0.024, "Co1": 0.099, "Co2": 0.102, "Co3": 0.078, "Co4": 0.067}, "spins along b": {"Y": -0.017, "V": -0.015, "Co1": 0.068, "Co2": 0.087, "Co3": 0.085, "Co4": 0.076}}}, "measured": ["Measured on YCo10V2 (ThMn12 type, I4/mmm): saturation moment per atom 0.54 μB (average per 3d transition metal atom).", "Measured on YCo10V2 (ThMn12 type, I4/mmm): saturation moment per atom 0.553 μB (77 K)."], "structure": {"cell": {"a": 4.637, "b": 8.352, "c": 8.281}, "sites": [["Y", "2a", 0, 0, 0], ["V", "4i", 0, 0, 0.3653], ["Co", "4g", 0, 0.3601, 0], ["Co", "4h", 0, 0.2776, 0.5], ["Co", "4j", 0.5, 0, 0.2243], ["Co", "8k", 0.25, 0.25, 0.25]], "relaxed_in": "r²SCAN", "starting_structure": "a calculated one from the Materials Project"}, "ground_state": {"method": "r²SCAN", "program": "dft", "energy_above_hull_meV_per_atom": 50, "magnetic_order": "ferrimagnetic"}, "notes_on_the_results": {"notes": ["Spin–orbit coupling is added to the collinear state by second variation. In r²SCAN the spin moments within atomic spheres are Y −0.23, V −0.34, Co1 1.95, Co2 1.80, Co3 1.59, Co4 1.78 μB. The magnetic atoms are taken to be those of Co1, Co2, Co3 and Co4.", "The easiest direction is c. Spins along b cost 0.090 meV per magnetic atom more, and along a, the hardest, 0.094. The barrier between the first two is K = 0.90 MJ/m³, to within about 0.02 from the k-points and how they are summed.", "In meV per magnetic atom, the energy along b less that along c is made of +0.068 from spin–orbit coupling in second variation with smearing, +0.005 from removing the smearing and +0.018 from the dipolar fields between the atoms (without a sample's shape). Half the change in each element's spin–orbit energy is Y +0.007, V −0.004, Co +0.064. That splits what two elements cause together equally between them, and would add up to the first part if second order were exact.", "Orbital moments are means over a site's atoms, projected on orthogonalised (Löwdin) atomic orbitals, in second variation, and positive where parallel to the atom's spin.", "The dipolar part is summed over the spin density of the run without spin–orbit coupling. It leaves out each atom's field on itself, taking an atom to be all the points that lie nearest to it.", "In its projected form, r²SCAN sees the spin density only along the direction that is being tested, so a tilt of the spins away from that direction has no exchange field. Symmetry lets the spins cant when they lie along some of these directions. The projected form leaves out the energy of that canting, which can exceed the whole anisotropy, and reverse its sign.", "The finest k-mesh has 10,125 points. The directions' energies are summed on it by tetrahedra, which have no smearing but converge more slowly with the k-mesh. The density, the spin and orbital moments and the elements' shares have a Gaussian smearing of 0.1 eV. The PAW data and the cutoff, of 561 eV, are the defaults of the DFT code."]}, "run_times": {"this_property": ["r²SCAN single point (13 atoms, 375 k-points, spin-polarised): 37 s on 8 vCPUs (Intel Xeon).", "NumPy and SciPy, dipolar sum over the spin density: 4 s on 8 vCPUs (Intel Xeon).", "r²SCAN single point with force-theorem magnetic anisotropy, continued from the converged state, 2 runs (13 atoms, 375 k-points, spin-polarised): 6.8 min (3,000-point k-mesh for the non-self-consistent bands) and 15 min (10,125-point k-mesh for the non-self-consistent bands) on 8 vCPUs (Intel Xeon).", "Together these used 2.9 vCPU-hours."]}}